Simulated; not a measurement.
{"formula": "PtP2", "space_group": "Pa-3", "property": "spin–orbit splittings at the band edges", "method": {"name": "r²SCAN with spin–orbit coupling", "program": "dft", "known_error": "In our tests on 11 semiconductors with no atom heavier than tellurium, r²SCAN's split-off energies were typically 5% under the measured ones (in Carrier and Wei, arXiv:cond-mat/0403409), while its gaps are usually too narrow, and its spin splittings have had only one test against measurement (Sakano et al., arXiv:1205.3005)."}, "notes": ["The bands, and so the gap, were made self-consistent with spin–orbit coupling, with no atom moved.", "The crystal has an inversion, which with time reversal keeps every level twofold, so no band's spins are split.", "Coordinates of k are in the reciprocal axes of the conventional cell.", "The remaining notes are on the crystal's structure and ground state.", "The gap in r²SCAN is typically 20 to 30% too narrow, by our tests."], "caution": "The crystal's structure or ground state is in some doubt; see the notes after the results.", "structure": {"cell": {"a": 5.725}, "sites": [["Pt", "4a", 0, 0, 0], ["P", "8c", 0.3901, 0.3901, 0.3901]], "relaxed_in": "r²SCAN", "starting_structure": "a measured one from the Crystallography Open Database"}, "values": {"r²SCAN_gap_without_the_coupling_eV": 1.32, "r²SCAN_gap_with_the_coupling_eV": 1.31, "valence_top_at": "near k = (0.39, 0, 0.38)", "conduction_bottom_at": "R", "valence_spin_splitting_meV": 0, "valence_spin_splitting_coefficient_α_eV_Å": 0, "conduction_spin_splitting_meV": 0, "conduction_spin_splitting_coefficient_α_eV_Å": 0}, "ground_state": {"method": "r²SCAN", "program": "dft", "energy_above_hull_meV_per_atom": 0, "magnetic_order": "none"}, "notes_on_the_results": {"notes": ["Without the coupling, neither edge is a threefold level that lies clear of the other bands, so no split-off energy is given.", "The remaining notes are on the crystal's structure and ground state.", "Learned potentials relaxed some other structures of this formula and put them higher, and DFT didn't calculate them, so one may still be lower."]}, "run_times": {"this_property": ["r²SCAN+SOC single point with band energies (12 atoms, 54 k-points, with a search for the band edges): 79 s on 16 vCPUs (AMD EPYC)."]}}